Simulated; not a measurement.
{"formula": "CsH2PO4", "space_group": "P2_1", "property": "Seebeck coefficient against doping and temperature", "of": {"carriers": "electrons"}, "method": {"name": "Boltzmann equation at a constant relaxation time, on HSE06's bands with spin–orbit coupling, as our own script fitted them to its levels and r²SCAN's", "program": "The DFT code and BoltzTraP2 26.3.1", "known_error": "In our only tests with gaps over 1 eV in r²SCAN, on three oxides and TiCoSb, whose gaps reach 2.2 eV, it fell short of all 14 measured coefficients, typically by a third."}, "notes": ["BoltzTraP2 interpolated the bands from 140 k-points that symmetry leaves distinct, and misses further points near the edges by about 1 meV.", "Each mass is that of one parabolic band with as many electrons and the same conductivity or Seebeck coefficient.", "The values without an axis are for grains of all orientations side by side. In so low a symmetry the axes are the conductivity's principal ones, which are found anew at each doping and temperature.", "While one sign of carrier conducts, the coefficient depends on how the relaxation time changes with energy, and not on its length. The second set of values has scattering in proportion to the density of states, which in doped crystals missed measurements by more, nearly always falling short, and sometimes had the wrong sign.", "The highest power factor is sought among the dopings of 10¹⁷ to 10²¹ per cm³ that give the coefficient the carriers' own sign, and leave the Fermi level within 0.5 eV of the gap.", "Doping only moves the Fermi level in the static crystal's bands, which is crude at 10²¹ per cm³. Phonon drag and polarons are left out, and whether the crystal can be so doped or so heated isn't calculated.", "The remaining notes are on the crystal's structure and ground state.", "The gap in r²SCAN is typically 20 to 30% too narrow, by our tests."], "caution": "Some of these results are doubtful; see the notes after them.", "structure": {"cell": {"a": 4.917, "b": 6.312, "c": 7.988, "beta": 108.83}, "sites": [["Cs", "2a", 0.0235, 0, 0.2648], ["H", "2a", 0.1771, 0.4931, 0.3542], ["H", "2a", 0.5146, 0.2337, -0.0284], ["P", "2a", 0.4719, 0.9871, 0.7622], ["O", "2a", 0.1515, 0.9944, 0.6761], ["O", "2a", 0.3923, 0.4956, 0.392], ["O", "2a", 0.4135, 0.2964, 0.1211], ["O", "2a", 0.413, 0.6988, 0.1323]], "relaxed_in": "r²SCAN", "starting_structure": "a measured one, of the deuterated compound, from the Crystallography Open Database"}, "values": {"net_doping_per_cm3": [1e+18, 1e+19, 1e+20, 1e+21], "seebeck_coefficient_microvolt_per_K": {"300 K": [-397, -207, -65, null], "600 K": [-487, -291, -119, null], "900 K": [-540, -343, -160, null]}, "seebeck_coefficient_with_scattering_by_density_of_states_microvolt_per_K": {"300 K": [-349, -165, -42, null], "600 K": [-439, -246, -84, null], "900 K": [-491, -295, -119, null]}, "seebeck_coefficient_by_axis_microvolt_per_K": {"best conducting": {"300 K": [-397, -207, -65, null], "600 K": [-487, -292, -119, null], "900 K": [-540, -343, -160, null]}, "second": {"300 K": [-397, -207, -65, null], "600 K": [-487, -291, -119, null], "900 K": [-540, -343, -160, null]}, "third": {"300 K": [-397, -207, -65, null], "600 K": [-487, -291, -119, null], "900 K": [-540, -343, -160, null]}}, "conductivity_over_relaxation_time_1e18_per_ohm_m_s": {"300 K": [0.059, 0.59, 5.7, null], "600 K": [0.058, 0.58, 5.6, null], "900 K": [0.057, 0.56, 5.5, null]}, "conductivity_over_relaxation_time_by_axis_1e18_per_ohm_m_s": {"best conducting": {"300 K": [0.061, 0.61, 5.9, null], "600 K": [0.06, 0.6, 5.8, null], "900 K": [0.059, 0.58, 5.7, null]}, "second": {"300 K": [0.058, 0.58, 5.6, null], "600 K": [0.057, 0.57, 5.6, null], "900 K": [0.056, 0.56, 5.5, null]}, "third": {"300 K": [0.058, 0.57, 5.6, null], "600 K": [0.056, 0.56, 5.5, null], "900 K": [0.055, 0.55, 5.4, null]}}, "fermi_level_above_the_conduction_band_bottom_eV": {"300 K": [-0.05, 0.02, 0.16, null], "600 K": [-0.16, -0.04, 0.15, null], "900 K": [-0.29, -0.11, 0.12, null]}, "conductivity_mass_in_electron_masses": {"300 K": [0.48, 0.48, 0.5, null], "600 K": [0.49, 0.49, 0.5, null], "900 K": [0.5, 0.5, 0.51, null]}, "seebeck_mass_in_electron_masses": {"300 K": [0.47, 0.47, 0.48, null], "600 K": [0.47, 0.48, 0.48, null], "900 K": [0.48, 0.48, 0.48, null]}, "highest_power_factor_over_relaxation_time_1e10_W_per_m_K2_s": {"300 K": 2.9, "600 K": 8.0, "900 K": 14}, "doping_at_that_power_factor_per_cm3": {"300 K": 3e+19, "600 K": 8e+19, "900 K": 1e+20}, "seebeck_coefficient_at_that_power_factor_microvolt_per_K": {"300 K": -130, "600 K": -131, "900 K": -134}, "gap_of_these_bands_eV": 7.07}, "ground_state": {"method": "r²SCAN", "program": "dft", "energy_above_hull_meV_per_atom": 0, "magnetic_order": "none"}, "notes_on_the_results": {"notes": ["The bands are r²SCAN's, corrected by a fit to HSE06's own levels at 47 k-points. Near the edges the fit misses a point that is left out of it by about 1 meV, on average.", "The bands have a gap of 7.07 eV, against a gap of 5.97 eV in r²SCAN with spin–orbit coupling.", "Within 0.3 eV of their bottom, the conduction bands have minima at Γ (one valley).", "A null Seebeck coefficient at one doping is where the Fermi level would lie over 0.5 eV beyond the gap, which wasn't calculated."]}, "run_times": {"this_property": ["r²SCAN+SOC single point with band energies, 4 runs (16 atoms, 40 k-points): from 13 s (bands at 11 k-points) to 33 s (bands at 82 k-points) on 16 vCPUs (AMD EPYC), summing to 91 s.", "Gaussian-process model of a hybrid's correction to the bands, 3 runs: 1 to 3 s each on 4 vCPUs (AMD EPYC), summing to 6 s.", "HSE06+SOC single point with band energies, 2 runs (16 atoms, 24 k-points, light settings): 2.0 min (bands at 16 k-points) and 2.2 min (bands at 20 k-points) on 16 vCPUs (AMD EPYC).", "BoltzTraP2, band interpolation and Boltzmann transport (16 atoms, 14 bands, 140 irreducible k-points): 8 s on 4 vCPUs (AMD EPYC).", "BoltzTraP2, band interpolation and search for valleys (16 atoms, 14 bands, 140 irreducible k-points): 4 s on 4 vCPUs (AMD EPYC).", "Together these used 93 vCPU-minutes."]}}